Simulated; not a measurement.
{"formula": "Ti5AuGa2", "space_group": "I4/mcm", "property": "orbital make-up of the electronic states", "method": {"name": "r²SCAN, with Löwdin's projections of the states", "program": "our DFT code", "known_error": "In our tests on 61 crystals, our DFT code and VASP agreed within 0.05 eV on a centre and 1 point on a share nine times in ten, but another choice of orbitals often changes a share by 10 to 60% of itself, and typically moves a centre by 0.1 eV, or by 0.3 for an early metal's d and 0.7 for a metal's p."}, "notes": ["Our DFT code projects the states on free atoms' orbitals, made orthogonal by Löwdin's method, and our own script averages over energy, so counts and shares are approximate.", "A shell's centre is the mean energy of the middle 80% of its filled states, over all its element's atoms, and its marks are the means around their 10% and 90% points. Its count includes its share of the bonds, so a formally empty shell has one too.", "Energies are from the Fermi level, and states are counted down to −12 eV, or −17 for Ti 3d, Ga 4s and Ga 4p. A shell may have gaps between its marks, so its centre is a mean and needn't be a level. Weight in a distant band can pull a mark far out, and the centre too.", "Densities of states are of both spins, and are converged to about 5%, except beside narrow peaks and in dips. Those at the Fermi level are averaged over about 0.1 eV, so beside a steep edge they take in its tail.", "The rest of the states lies in shells that aren't named, such as most elements' outer s, or in no orbital, as between the atoms. Most metals' empty p shells aren't projected on, so their neighbours' counts and shares take in part of that weight.", "These states are calculated without spin–orbit coupling, which would split Au 5d.", "The remaining notes are on the crystal's structure and ground state.", "r²SCAN can give a metal moments that are too large, or that the real one lacks, and can choose the wrong order."], "caution": "The crystal's structure or ground state is in some doubt; see the notes after the results.", "values": {"filled_shells": {"Ti 3d": {"electrons_per_atom": 2.9, "centre_eV": -1.3, "lower_mark_eV": -4.5, "upper_mark_eV": -0.3}, "Au 5d": {"electrons_per_atom": 9.4, "centre_eV": -5.39, "lower_mark_eV": -5.7, "upper_mark_eV": -4.6}, "Ga 4s": {"electrons_per_atom": 1.2, "centre_eV": -6.62, "lower_mark_eV": -8.5, "upper_mark_eV": -3.2}, "Ga 4p": {"electrons_per_atom": 2.7, "centre_eV": -2.43, "lower_mark_eV": -5.9, "upper_mark_eV": -0.8}}, "states_at_the_fermi_level_per_eV_per_atom": 0.63, "mean_states_per_eV_per_atom_in_ranges_from_the_fermi_level": {"−1.5 to 0 eV": 1.09, "−0.3 to 0 eV": 0.73, "0 to 0.3 eV": 0.66, "0 to 1.5 eV": 0.83}, "shares_at_the_fermi_level_percent": {"Ti 3d": 81, "Ga 4p": 6, "Au 5d": 2, "the rest": 11}, "states_at_the_fermi_level_per_eV_per_atom_of_its_element": {"Ti 3d": 0.81, "Au 5d": 0.084, "Ga 4s": 0.01, "Ga 4p": 0.15}}, "structure": {"cell": {"a": 6.935, "c": 11.14}, "sites": [["Ti", "4c", 0, 0, 0], ["Ti", "16l", 0.1582, 0.6582, 0.1567], ["Au", "4a", 0, 0, 0.25], ["Ga", "8h", 0.362, 0.862, 0]], "relaxed_in": "r²SCAN", "starting_structure": "a calculated one from the Alexandria database"}, "ground_state": {"method": "r²SCAN", "program": "our DFT code", "energy_above_hull_meV_per_atom": 68, "magnetic_order": "antiferromagnetic"}, "notes_on_the_results": {"notes": ["Within 1.5 eV of the Fermi level the density of states, per eV and atom and averaged over about 0.1 eV, is highest (1.66) at −0.80 eV. It stays above half of that from −1.38 to −0.28 eV. Within 1.5 eV of the Fermi level it is lowest (0.57) at +0.10 eV.", "The remaining notes are on the crystal's structure and ground state.", "In its magnetic order, a distortion strains the crystal by up to 0.2%, which is averaged out in the structure that is given."]}, "run_times": {"this_property": ["Our DFT code, r²SCAN single point with density of states (16 atoms, 7×7×7 k-mesh, 12×12×12 k-mesh for the density of states, spin-polarised): 10 min on 16 vCPUs (AMD EPYC)."]}}